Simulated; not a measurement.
{"formula": "NaPtTeO6", "space_group": "P-31c", "property": "magnetic ground state among collinear orders", "method": {"name": "r²SCAN", "program": "dft", "known_error": "On oxides and halides that come out as metals without a U in our tests, it told rightly whether a magnet has a net moment or is an antiferromagnet in 25 of 44, and gave moments to 32 of 38 that have no magnetic order. Its competing phases and elements may have used any of our builds. Put on one zero, their energies agreed within 0.13 meV per atom in nine of ten, but about one magnetic run in fifty ended in another state."}, "notes": ["The moments are spins alone, and a site's is that within a sphere whose radius is about 0.4 of its atom's shortest bond.", "The values with spin–orbit coupling rest on a further run, with no atom moved and the spins started along c. All the others leave it out.", "Without a U, r²SCAN can turn an insulating oxide or halide with moments into a metal.", "r²SCAN can give a metal moments that are too large, or that the real one lacks, and can choose the wrong order."], "caution": "Some of these results are doubtful; see the notes after them.", "values": {"magnetic_order": "ferromagnetic", "kind_of_order_is_decided_in_this_method": false, "net_moment_μB_per_formula_unit": 1.0, "magnetisation_T": 0.099, "site_moments_μB": {"Pt": 0.28, "O": 0.1}, "spin_polarisation_at_fermi_level_percent": -100, "whole_band_gap_of_the_insulating_spin_eV": 3.0, "with_spin_orbit": {"sizes_of_spin_moments_μB": {"Pt": 0.24}, "net_spin_moment_μB_per_formula_unit": 0.83}, "without_it_on_the_same_k_points": {"sizes_of_spin_moments_μB": {"Pt": 0.27}, "net_spin_moment_μB_per_formula_unit": 1.0}, "list_of_orders": [{"order": "parallel spins", "energy_meV_per_magnetic_atom": 0}, {"order": "spins opposed in half of the Pt–Pt pairs at 5.88 Å", "energy_meV_per_magnetic_atom": 3.7}, {"order": "spins opposed in all of the Pt–Pt pairs at 5.88 Å", "energy_meV_per_magnetic_atom": 6.0}]}, "structure": {"cell": {"a": 5.189, "c": 10.108}, "sites": [["Na", "2b", 0, 0, 0], ["Pt", "2c", "1/3", "2/3", 0.25], ["Te", "2d", "2/3", "1/3", 0.25], ["O", "12i", 0.005, 0.3693, 0.6446]], "relaxed_in": "r²SCAN", "starting_structure": "a calculated one from the Alexandria database"}, "ground_state": {"method": "r²SCAN", "program": "dft", "energy_above_hull_meV_per_atom": 43}, "notes_on_the_results": {"notes": ["By their coarse meshes of k-points, the list's energies can be several meV off.", "The polarisation is averaged over about 0.1 eV, and is negative since it favours the minority spin.", "The magnetic order is undecided, since the lowest states are too close to rank with confidence. One of them has opposed spins and no net moment, and the values are for another.", "This is the lowest state found from 14 collinear starts. The list's distances and energies, per Pt, are from rougher runs with fewer k-points, on one structure close to the final one. With the full k-points, and relaxed only where that promised a gain, the best other state lies 3.7 meV per Pt higher.", "It is a half-metal, with its gap in the majority spin."]}}